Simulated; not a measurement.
{"formula": "Cu3PSe2S2", "space_group": "Pmn2_1", "property": "point defect", "of": {"defect": "N on Se's site", "site": ["Se", "2a", 0, 0.1435, 0.6127]}, "method": {"name": "r²SCAN supercell at one k-point, searched from several starting structures in PBEsol, corrected for its size, and set against HSE06's band edges", "program": "VASP 6.6.1, with our DFT code for the band edges and the permittivity, and pydefect 0.10.1 for the correction", "known_error": "Twenty-four acceptors' levels were 0.26 eV from measured ones on average, and mostly too deep; formation energies were 0.5 eV off for Schottky and Frenkel pairs, nearly all in halides, and a like calculation of neutral oxygen vacancies was 0.8 eV off."}, "notes": ["Charges from +1 to −1 were calculated, in a supercell of 64 atoms whose images lie 11.6 Å apart. There, at one mean-value k-point, away from Γ, VASP relaxed nine defect structures with PBEsol, and then, with r²SCAN, the best at each charge that the defect held. A relaxation stops, often at its first step in the second functional, once it is predicted to gain under 4 meV more in the first or 8 meV in the second, and that gain is counted. One that runs out of steps may have up to 50 meV left. The size correction (after Kumagai and Oba) uses a static permittivity of 11.4 to 11.8 by axis. Of two sites it is on the one that is lowest at a charge of −1, by 0.02 eV in PBEsol. Its other charges were started only there, and on another site its levels may differ.", "N₂ is taken as no richer than at 1000 K and 1 bar, and all else is at 0 K.", "Only the nearest neighbours are listed, so longer bonds may be left out.", "The remaining notes are on the crystal's structure and ground state.", "r²SCAN puts Cu's and Ag's filled d levels too high, so such a compound's gap is typically 0.6 to 1.1 eV too narrow, and can close."], "structure": {"cell": {"a": 7.371, "b": 6.509, "c": 6.238}, "sites": [["Cu", "2a", 0, 0.1721, 0], ["Cu", "4b", 0.2476, 0.3406, 0.4621], ["P", "2a", 0, 0.8188, 0.492], ["Se", "2a", 0, 0.1435, 0.6127], ["Se", "2a", 0, 0.8241, 0.1311], ["S", "4b", 0.2348, 0.6623, 0.6016]], "relaxed_in": "r²SCAN", "starting_structure": "a calculated one from the Materials Project"}, "values": {"host_band_gap_eV": 1.57, "stable_charges": [0, -1], "transition_levels": [{"charges": "0/-1", "above_valence_band_eV": 0.06, "below_conduction_band_eV": 1.51, "kind": "shallow acceptor"}], "formation_energy_with_fermi_level_at_valence_band_top_eV": {"0": 2.13, "-1": 2.19}, "formation_energy_with_fermi_level_in_mid_gap_eV": 1.4, "growth_for_these_energies": {"favours_the_defect": "most", "chemical_potentials_from_elements_at_0_K_eV": {"N": -1.03, "Se": -0.26}, "in_equilibrium_with": ["the phases into which the crystal would decompose, in its place", "N₂ gas at 1000 K and 1 bar", "solid Cu₃PS₄ from the Materials Project", "solid Cu₃PSe₃S from our own calculations", "solid CuP₂ from the Materials Project", "solid Cu₃Se₂ from the Materials Project"]}}, "ground_state": {"method": "r²SCAN", "program": "our DFT code", "energy_above_hull_meV_per_atom": 19, "magnetic_order": "none"}, "notes_on_the_results": {"notes": ["Aligned by the mean electrostatic potential, HSE06's valence-band top lies 0.56 eV below r²SCAN's, and its conduction-band bottom 0.20 eV above r²SCAN's, whose gap is 0.81 eV with the supercell's settings. Unless it is said below, a deep level stays put while those edges move, so its depth changes by that edge's shift.", "The level (0/−1) is shallow: no deeper state of its hole was found by a search that began in PBEsol, and a hydrogen-like model with a calculated band mass of 0.61 free-electron masses binds it by roughly 0.061 eV.", "At a charge of −1, it has 1 P at 1.59 Å and 3 Cu at 2.01 Å, where Se had 1 P at 2.24 Å and 3 Cu at 2.42 Å, and lies 0.3 Å off the site.", "These energies put the crystal 19 meV per atom above its competing phases of other formulas, which is within the functional's error, so it is taken as level with them, which narrows the chemical potentials' range or fixes them."]}, "run_times": {"this_property": ["Our DFT code, r²SCAN single point (16 atoms, 36 k-points): 16 s on 4 vCPUs (Intel Xeon Platinum 8488C).", "Our DFT code, HSE06 single point with band energies (16 atoms, 54 k-points, bands at 3 k-points): 4.8 min on 16 vCPUs (Intel Xeon).", "Our DFT code, r²SCAN single point with band energies (16 atoms, 64 k-points, bands at 4 k-points): 5 s on 16 vCPUs (AMD EPYC).", "Our DFT code, r²SCAN DFPT Γ-point phonons, permittivity and Born charges with their ground state (16 atoms, 96 k-points, 504-point k-mesh for the density and further k-points of its own for the field's response): 4.5 min on 16 vCPUs (AMD EPYC).", "pydefect, finite-size charge corrections, 8 runs: 2 to 3 s each on 4 vCPUs, summing to 17 s.", "Its runs, timed or not, include those on the perfect crystal, and any on an element, but not those behind its hull of competing phases."]}}